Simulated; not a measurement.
{"formula": "Ca4Al6O13", "space_group": "I-43m", "property": "pair of antisites", "of": {"defect": "Al and Ca on each other's sites", "charge": 0}, "method": {"name": "r²SCAN supercell, relaxed in a fixed cell", "program": "dft", "known_error": "It wasn't checked against measurement; in seven tests a larger cell changed it by up to 0.34 eV, and may change it by more where the two atoms aren't neighbours or leave their sites."}, "notes": ["Two nearby atoms of unlike elements, from among Al and Ca, were exchanged in a supercell of 92 atoms that repeats every 12.4 Å, and all atoms were relaxed in the fixed cell.", "Only the neutral defect was calculated, though in a crystal with a gap a charged one may cost less.", "The remaining notes are on the crystal's structure and ground state.", "The gap in r²SCAN is typically 20 to 30% too narrow, by our tests."], "caution": "The crystal's structure or ground state is in some doubt; see the notes after the results.", "structure": {"cell": {"a": 8.795}, "sites": [["Ca", "8c", 0.1538, 0.1538, 0.1538], ["Al", "12d", 0.25, 0.5, 0], ["O", "2a", 0, 0, 0], ["O", "24g", 0.1397, 0.1397, 0.4101]], "relaxed_in": "r²SCAN", "starting_structure": "a calculated one from the Materials Project"}, "values": {"energy_to_exchange_two_nearby_atoms_eV": 3.09}, "ground_state": {"method": "r²SCAN", "program": "dft", "energy_above_hull_meV_per_atom": 38, "magnetic_order": "none"}, "notes_on_the_results": {"notes": ["The pair is Al–Ca (3.44 Å), whose exchange takes 3.09 eV.", "The mean distance to the atoms that were nearest to each site goes from 1.75 to 2.19 Å with Ca on Al's site (4 O) and from 2.28 to 1.84 Å with Al on Ca's site (4 O). The distances that shorten by 0.4 Å or more, to under 3.6 Å, are 2 Al–O from 2.30 to 1.79 Å, 3 Ca–O from 3.35 to 2.92 Å, 1 O–O from 3.36 to 2.75 Å, 1 O–O from 3.36 to 2.93 Å, 2 O–O from 4.00 to 3.06 Å and 1 O–O from 4.00 to 3.17 Å. One O atom moves by 0.7 Å.", "The crystal's gap in r²SCAN is 4.51 eV, and the swap leaves 6.0 electrons in it, about 0.4 eV above the valence band. Further filled levels lie up to about 0.3 eV above the valence band.", "A learned potential (PET-OMat) gave DFT its first guess, and found no other low minimum by pushing the atoms around this pair, leaving aside any in which it goes back.", "The remaining notes are on the crystal's structure and ground state.", "Learned potentials relaxed some other structures of this formula and put them higher, and DFT didn't calculate them, so one may still be lower."]}, "run_times": {"this_property": ["The learned potential PET-OMat, relaxations of a supercell with an antisite pair (92 atoms, 1 defect position): 60 s on 16 vCPUs (AMD EPYC).", "r²SCAN relaxation in a fixed cell, 2 runs (92 atoms, 2×2×2 k-mesh): 40 s (5 steps) and 47 s (6 steps) on 16 vCPUs (AMD EPYC).", "r²SCAN single point, 3 runs (92 atoms): from 45 s (16 k-points) to 52 s (2×2×2 k-mesh, spin-polarised) on 16 vCPUs (AMD EPYC), summing to 2.5 min.", "r²SCAN single point, 2 runs (23 atoms): 8 s (32 k-points) and 10 s (4×4×4 k-mesh) on 4 vCPUs (AMD EPYC).", "Together these used 80 vCPU-minutes.", "Its runs, timed or not, include those on the perfect crystal."]}}